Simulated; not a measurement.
{"formula": "Sm3Rh", "space_group": "Pnma", "property": "plasma frequency and Fermi velocity", "method": {"name": "r²SCAN", "program": "Our DFT code and BoltzTraP2 26.3.1", "known_error": "In our tests on 28 metals, its plasma frequencies missed the measured ones by 13% in the median and were mostly too high, most of all in the magnets Fe and FeSn, at 1.7 and 2.6 times the measured."}, "notes": ["BoltzTraP2 interpolated the bands from 560 irreducible k-points. The sums over the Fermi surface are at 300 K, without spin–orbit coupling. The plasma frequency is Drude's, unscreened. All electrons are taken to have one mean free path λ, which isn't calculated. Correlations that make electrons heavier are left out.", "These are the figures of the magnetic order that is given, and can change much with that order.", "The remaining notes are on the crystal's structure and ground state.", "Sm is calculated as trivalent, with its 4f electrons held in the core, so their moment and levels are left out. Its PAW file is pslibrary's, regenerated with an added f projector that was set by agreement with VASP."], "caution": "The crystal's structure or ground state is in some doubt; see the notes after the results.", "values": {"plasma_frequency_eV": 1.82, "rms_fermi_velocity_1e5_m_per_s": 1.98, "resistivity_times_mean_free_path_1e-16_ohm_m2": 32.1, "lowest_plasma_frequency_eV": 1.63, "highest_plasma_frequency_eV": 1.91, "resistivity_times_mean_free_path_along_best_axis_1e-16_ohm_m2": 29.0, "resistivity_times_mean_free_path_along_worst_axis_1e-16_ohm_m2": 37.8, "spin_polarisation_of_current_percent": 0}, "structure": {"cell": {"a": 7.224, "b": 9.826, "c": 6.421}, "sites": [["Sm", "4c", 0.0381, 0.25, 0.1435], ["Sm", "8d", 0.172, 0.0661, 0.6735], ["Rh", "4c", 0.3788, 0.25, 0.9376]], "relaxed_in": "r²SCAN", "starting_structure": "a calculated one from the Materials Project"}, "ground_state": {"method": "r²SCAN", "program": "our DFT code", "energy_above_hull_meV_per_atom": 0, "magnetic_order_without_4f_moments": "ferromagnetic", "kind_of_order_is_decided_in_this_method": false}, "notes_on_the_results": {"notes": ["The plasma frequency is 1.91 eV along c, 1.91 along a and 1.63 along b, with a root mean square of 1.82.", "The resistivity times λ is 29.0 × 10⁻¹⁶ Ω m² along c, 30.7 along a and 37.8 along b, with a harmonic mean of 32.1.", "The mean plasma frequency is 1.29 eV for the majority spin and 1.29 eV for the minority spin, which add in squares. In these sums the two spins have 0.49 and 0.44 states per eV and atom, with root-mean-square velocities of 1.93 and 2.04 × 10⁵ m/s. With one relaxation time, the current's spin polarisation is 0%.", "The remaining notes are on the crystal's structure and ground state.", "The magnetic order is undecided, since the lowest states are too close to rank with confidence. DFT often gives a metal weak moments, outside its 4f shells, that the real one lacks, so this one's may not be real."]}, "run_times": {"this_property": ["Our DFT code, r²SCAN single point with band energies, 8 runs (16 atoms, 200 k-points, spin-polarised): from 1.7 min (bands at 42 k-points) to 3.5 min (bands at 320 k-points) on 16 vCPUs (AMD EPYC), summing to 18 min.", "BoltzTraP2, band interpolation and Boltzmann transport, 4 runs (16 atoms): from 4 s (21 bands, 42 irreducible k-points) to 6 s (24 bands, 560 irreducible k-points) on 4 vCPUs (AMD EPYC), summing to 19 s.", "Together these used 4.7 vCPU-hours."]}}